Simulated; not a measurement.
{"formula": "Sc4Pd7Ge6", "space_group": "Im-3m", "property": "Bader charges", "method": {"name": "r²SCAN, with Bader's analysis of the density", "program": "our DFT code", "known_error": "In our tests on over 100 crystals, our DFT code's and VASP's mean charges of an element differed by 0.01 e in the median, and by about 0.3 e at most, in perchlorates, where our DFT code's match a calculation with all the electrons."}, "notes": ["Sites are numbered by element in the order of the structure's list, and are given only where an element's atoms differ by 0.05 e or more.", "A Bader charge is not an oxidation state: in a salt it's usually smaller, and in an alloy it also counts how the atoms share the space.", "Our own script averages the atoms' charges, and gives any maximum of the density on a bond between two like atoms of a non-metal or metalloid to those atoms.", "Electrons between the atoms, as in an electride, count as an atom's unless the density has a maximum there."], "structure": {"cell": {"a": 8.265}, "sites": [["Sc", "8c", 0.25, 0.25, 0.25], ["Pd", "2a", 0, 0, 0], ["Pd", "12d", 0.25, 0, 0.5], ["Ge", "12e", 0.3141, 0, 0]], "relaxed_in": "r²SCAN", "starting_structure": "a calculated one from the Alexandria database"}, "values": {"mean_charges_e": {"Sc": 1.64, "Pd": -0.73, "Ge": -0.24}, "charges_of_unlike_sites_e": {"Pd1": -0.57, "Pd2": -0.76}, "mean_basin_volumes_Å3": {"Sc": 11.1, "Pd": 18.6, "Ge": 18.0}}, "ground_state": {"method": "r²SCAN", "program": "our DFT code", "energy_above_hull_meV_per_atom": 21, "magnetic_order": "none"}, "run_times": {"this_property": ["Our DFT code, r²SCAN single point with Bader charges (17 atoms, 7×7×7 k-mesh): 32 s on 4 vCPUs (AMD EPYC)."]}}